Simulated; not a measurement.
{"formula": "V4Al23", "space_group": "P6_3/mmc", "property": "lattice thermal conductivity", "of": {"temperature_K": 300}, "method": {"name": "the phonons' Boltzmann equation with three-phonon, four-phonon and isotope scattering but none by electrons, and wave-like tunnelling between branches, on forces from r²SCAN", "program": "The DFT code, phono3py 4.13 and FourPhonon 1.3, with our own scripts for the force constants", "known_error": "In our test on six metals, against the lattice's part in published calculations that have the electrons' scattering, three came within 15% and three were about 2 to 4 times too high, and four carbides and nitrides that we checked for their high values were 4 to 9 times too high."}, "notes": ["The conductivity is a mean over directions, for the perfect lattice as it is at 0 K, whether or not that survives to this temperature.", "The force constants were fitted to the forces in 26 randomly displaced supercells, without the long-range forces of Born charges, which need a gap.", "In r²SCAN the crystal has no gap, or one of under 0.1 eV. Heat that electrons carry, which is most of a good metal's, is left out, and so is their scattering of phonons. In our test, InAs, InSb and black phosphorus, whose calculated gaps are under 0.1 eV, came within 13% of their measured conductivities. Cu, TiC and θ-TaN came within 15% of the lattice's part in published calculations that have that scattering, but W was 4 times as high. Al was about 2 to 3.5 times as high as published even without it. TiN, HfN, TaC and NbC, which were checked for their high values, were 4 to 9 times as high as published lattice parts.", "The strongest bonds set the cubic forces' share, which says little of a loosely held atom.", "The carriers' medians are weighted by the heat that each mode carries, and that of the free path needn't be the product of the other two. These medians follow whichever modes still carry the heat, so more scattering can raise them.", "Branches are counted from the lowest at each wavevector.", "The phonons' mesh has 75 wavevectors, and a listed mode's share of the heat is that of all its equivalent wavevectors together. The modes nearest Γ also stand for the longer waves that the mesh misses, so their shares, and those of the lowest frequencies, depend on the mesh.", "Tunnelling between branches is in the conductivity, and is left out of the shares of the heat and of the medians. Tunnelling isn't calculated again for any figure in grains, with one isotope or without four-phonon scattering.", "The grains' walls are taken to scatter every phonon.", "The heat capacity and the diffusivity too are the vibrations' alone.", "The supercells' electrons are smeared by 0.2 eV, which weakens any anomaly that comes from the Fermi surface.", "Wavevectors q are in the reciprocal axes of the conventional cell."], "structure": {"cell": {"a": 7.622, "c": 16.919}, "sites": [["V", "2a", 0, 0, 0], ["V", "6h", 0.2197, 0.4394, 0.25], ["Al", "4f", "1/3", "2/3", 0.1151], ["Al", "6h", 0.874, 0.748, 0.25], ["Al", "12k", 0.1249, 0.2498, 0.1167], ["Al", "12k", 0.2102, 0.4204, 0.5297], ["Al", "12k", 0.459, 0.918, 0.6662]], "relaxed_in": "r²SCAN", "starting_structure": "a calculated one from the Materials Project"}, "values": {"conductivity_W_per_m_K": 3.8, "conductivity_by_axis_W_per_m_K": {"a": 3.9, "b": 3.9, "c": 3.7}, "isotopically_pure_conductivity_W_per_m_K": 3.8, "conductivity_in_100_nm_grains_W_per_m_K": 2.9, "lattice_thermal_diffusivity_mm2_per_s": 1.7, "isochoric_heat_capacity_MJ_per_m3_K": 2.31, "heat_carriers": {"median_free_path_nm": 33, "median_speed_km_per_s": 4.2, "median_lifetime_ps": 5.6, "percent_of_heat_capacity_that_carries_half_the_heat": 0.57}, "frequency_below_which_heat_is_carried_cm-1": {"50%": 78, "90%": 191}, "percent_of_heat_by_frequency_cm-1": {"0 to 50": 16, "50 to 75": 22, "75 to 100": 33, "100 to 125": 5, "125 to 150": 7, "150 to 175": 4, "175 to 200": 4, "200 to 225": 2, "225 to 250": 2, "over 250": 4}, "percent_of_heat_by_branch": {"1": 18, "2": 19, "3": 19, "4": 5, "5": 11, "6": 1, "7 to 162": 27}, "modes_that_carry_the_most_heat": [{"branch": 3, "at": "q = (1/5, 0, 0)", "equivalent_wavevectors": 6, "frequency_cm-1": 78, "speed_km_per_s": 7.3, "lifetime_ps": 8.5, "percent_of_heat": 11.2}, {"branch": 5, "at": "q = (1/5, 0, 1/3)", "equivalent_wavevectors": 12, "frequency_cm-1": 90, "speed_km_per_s": 6.8, "lifetime_ps": 5.8, "percent_of_heat": 10.5}, {"branch": 2, "at": "q = (1/5, 0, 0)", "equivalent_wavevectors": 6, "frequency_cm-1": 47, "speed_km_per_s": 4.4, "lifetime_ps": 13, "percent_of_heat": 6.4}, {"branch": 1, "at": "q = (1/5, 0, 1/3)", "equivalent_wavevectors": 12, "frequency_cm-1": 54, "speed_km_per_s": 4.2, "lifetime_ps": 8.4, "percent_of_heat": 5.9}, {"branch": 2, "at": "q = (1/5, 0, 1/3)", "equivalent_wavevectors": 12, "frequency_cm-1": 55, "speed_km_per_s": 4.3, "lifetime_ps": 7.9, "percent_of_heat": 5.8}, {"branch": 3, "at": "q = (0, 0, 1/3)", "equivalent_wavevectors": 2, "frequency_cm-1": 52, "speed_km_per_s": 7.8, "lifetime_ps": 15, "percent_of_heat": 4.9}, {"branch": 1, "at": "q = (1/5, 0, 0)", "equivalent_wavevectors": 6, "frequency_cm-1": 44, "speed_km_per_s": 4.2, "lifetime_ps": 11, "percent_of_heat": 4.6}, {"branch": 2, "at": "q = (0, 0, 1/3)", "equivalent_wavevectors": 2, "frequency_cm-1": 29, "speed_km_per_s": 4.3, "lifetime_ps": 24, "percent_of_heat": 2.4}], "heat_capacity_weighted_anharmonic_linewidth_percent_of_frequency": 1.2, "cubic_forces_at_classical_thermal_displacements_percent_of_harmonic": 15, "four_phonon_percent_of_heat_carrying_phonons_scattering": 5, "tunnelling_percent_of_conductivity": 16}, "ground_state": {"method": "r²SCAN", "program": "dft", "energy_above_hull_meV_per_atom": 21, "magnetic_order": "none"}, "notes_on_the_results": {"notes": ["The conductivity would be 4% higher without four-phonon scattering, and unchanged in the relaxation-time approximation.", "Our own correction for the longest sound waves, which phono3py's mesh samples poorly, gives 18% of the conductivity.", "A separate calculation of its harmonic spectrum, by frozen waves, found no imaginary mode at its own wavevectors."]}, "run_times": {"this_property": ["Drawing of randomly displaced supercells: 4 s on 4 vCPUs (AMD EPYC).", "r²SCAN single point, 30 runs: from 67 s (162 atoms, 16 k-points) to 4.2 min (270 atoms, 12 k-points) on 16 vCPUs, summing to 69 min.", "phono3py and FourPhonon, phonon Boltzmann transport with three-phonon scattering and randomly sampled four-phonon processes, after a fit of force constants to given forces (54 atoms, 75 three-phonon q-points): 4.7 min on 16 vCPUs (AMD EPYC).", "Together these used 20 vCPU-hours."]}}